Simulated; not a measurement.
{"formula": "AgCu2SiF8", "space_group": "P-1", "property": "band gap and magnetic moments under pressure", "method": {"name": "r²SCAN, from cells of slightly less and more volume with the shape and atoms relaxed, at 0 K", "program": "dft", "known_error": "In our tests of r²SCAN on nine mostly stiff crystals without moments, the gap's dE/d ln V was on average 1.0 eV from the measured one and its dE/dP 7 meV per GPa, though a soft crystal's error per GPa can be many times that, and those tests say nothing of a magnet's slopes."}, "notes": ["The remaining notes are on the crystal's structure and ground state.", "r²SCAN can choose the wrong magnetic order, or give one to a crystal that really has none."], "caution": "Some of these results are doubtful; see the notes after them.", "values": {"gap_slope_with_pressure_meV_per_GPa": 5.8, "gap_slope_with_log_volume_eV": -0.25, "least_direct_gap_slope_with_log_volume_eV": -0.27, "log_moment_slope_with_log_volume": -0.04, "hydrostatic_bulk_modulus_GPa": 43.7}, "structure": {"cell": {"a": 4.478, "b": 4.899, "c": 7.087, "alpha": 76.35, "beta": 81.3, "gamma": 78.99}, "sites": [["Ag", "1a", 0, 0, 0], ["Cu", "2i", 0.3841, 0.4982, 0.2165], ["Si", "1b", 0, 0, 0.5], ["F", "2i", 0.185, 0.8284, 0.6957], ["F", "2i", 0.272, 0.8336, 0.3512], ["F", "2i", 0.2031, 0.2689, 0.4623], ["F", "2i", 0.3623, 0.2987, 1.0042]], "relaxed_in": "r²SCAN", "starting_structure": "a calculated one from the Alexandria database"}, "ground_state": {"method": "r²SCAN", "program": "dft", "energy_above_hull_meV_per_atom": 78, "band_gap_eV": 0.14, "magnetic_order": "ferromagnetic", "kind_of_order_is_decided_in_this_method": false}, "notes_on_the_results": {"notes": ["With 1% less and more volume (steps of 0.01 in ln V), and the shape and atoms relaxed, in the same magnetic order, the pressure changes by +0.45 and −0.42 GPa, which is a bulk modulus of 43.7 GPa. Each 1% of volume changes a by 0.45%, b by 0.35% and c by 0.16%, and the angles too.", "The r²SCAN gap changes by +3 meV when squeezed and by −2 meV when stretched, so dE/d ln V is −0.25 eV and dE/dP is 5.8 meV per GPa.", "The least direct gap changes by +3 meV when squeezed and by −2 meV when stretched, so its dE/d ln V is −0.27 eV and its dE/dP is 6.2 meV per GPa.", "The integral of the spin density's size, which is 0.09 μB per atom, changes by +0.04% when squeezed and by −0.04% when stretched, so d ln m/d ln V is −0.04. The net moment doesn't change.", "A slope of under 1 eV in the volume is within the method's error, so even its sign is unsure.", "The remaining notes are on the crystal's structure and ground state.", "The magnetic order is undecided, since the lowest states are too close to rank with confidence.", "Without a U, the gap in r²SCAN of a compound with moments on an open d shell can be several times too narrow."]}, "run_times": {"this_property": ["r²SCAN relaxation in a fixed cell, 11 runs (12 atoms, 288 k-points, spin-polarised): from 22 s (1 step) to 57 s (5 steps) on 16 vCPUs (AMD EPYC), summing to 6.7 min.", "r²SCAN single point with band energies, 3 runs (12 atoms, 288 k-points, bands at 434 k-points, spin-polarised): 26 to 38 s each on 16 vCPUs (AMD EPYC), summing to 94 s.", "Together these used 2.2 vCPU-hours."]}}